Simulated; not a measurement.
{"formula": "PdVF6", "space_group": "P-1", "property": "surface energy and band edges", "of": {"face": "(-1 1 1)", "termination": "F, with F at 1.09 Å and F at 1.20 Å beneath it as cut"}, "method": {"name": "r²SCAN+U (U = 1 eV on V) on a slab", "program": "dft"}, "notes": ["The cut breaks 7.2 Pd–F (2.16 Å) bonds per nm², for the two new faces together.", "In the slab, the orbitals that have a U started from the crystal's own filling. The free atoms were slightly shaken. The outer ions' other fillings weren't searched, and one may lie lower.", "The slab is bare and stoichiometric. A learned potential (PET-OMat) chose its cut and starting positions, from which r²SCAN+U relaxed it.", "The remaining notes are on the crystal's structure and ground state.", "r²SCAN+U can choose the wrong magnetic order, or give one to a crystal that really has none.", "With a U, an order of the d orbitals can distort a crystal far more than it really does."], "caution": "Some of these results are doubtful; see the notes after them.", "values": {"surface_energy_J_per_m2": null, "ionisation_energy_eV": null, "electron_affinity_eV": null}, "structure": {"cell": {"a": 5.038, "b": 5.049, "c": 5.471, "alpha": 90.14, "beta": 116.81, "gamma": 119.74}, "sites": [["Pd", "1a", 0, 0, 0], ["V", "1g", 0, 0.5, 0.5], ["F", "2i", 0.1359, 0.7163, 0.26], ["F", "2i", 0.1438, 0.8756, 0.722], ["F", "2i", 0.4507, 0.5904, 0.7324]], "relaxed_in": "r²SCAN+U (U = 1 eV on V)", "starting_structure": "a calculated one from the Open Quantum Materials Database", "slab": {"atoms": 48, "thickness_A": 11.1, "surface_cell": {"a": 7.52, "b": 7.45, "gamma": 94.9}}}, "ground_state": {"method": "r²SCAN+U", "program": "dft", "energy_above_hull_meV_per_atom": 0, "magnetic_order": "antiferromagnetic"}, "notes_on_the_results": {"notes": ["The slab, or the cell that it's set against, may not have kept the crystal's state of spins and orbitals. So its figures are unreliable, and none is given as a value.", "The remaining notes are on the crystal's structure and ground state.", "The crystal's relaxation began in space group R-3 with 8 atoms in the primitive cell, and didn't keep that symmetry.", "Against the structure on which the magnetic orders were first compared, the lowest one's relaxation strains the crystal by up to 1.7% and shifts atoms by up to 0.08 Å.", "The crystal has moments on Pd, which has no U, and in our tests on such compounds the gap in r²SCAN+U was typically a third of HSE06's."], "on_the_method": {"known_error": "None applies, since it gives no value."}}, "run_times": {"this_property": ["The learned potential PET-OMat, first guess at the structure, which DFT may not use (16 atoms): 8 s on 4 vCPUs (AMD EPYC).", "The learned potential PET-OMat, screening and relaxations of candidate slabs, 4 runs: from 52 s (at most 96 atoms, 1 face) to 5.0 min (at most 96 atoms, 13 faces) on 16 vCPUs, summing to 12 min.", "r²SCAN+U relaxation in a fixed cell, 6 runs (spin-polarised): from 16 s (16 atoms, 63 k-points, 6 steps) to 2.8 min (48 atoms, 9 k-points, cell with vacuum, 11 steps) on 16 vCPUs, summing to 7.2 min.", "r²SCAN+U single point, 8 runs (spin-polarised): from 5 s (16 atoms, 4×4×4 k-mesh) to 93 s (48 atoms, 9 k-points, cell with vacuum) on 16 vCPUs, summing to 3.9 min.", "r²SCAN+U single point with band energies (16 atoms, 32 k-points, bands at 1 k-point, spin-polarised): 22 s on 4 vCPUs (Intel Xeon).", "HSE06 single point with band energies (16 atoms, 32 k-points, bands at 1 k-point, spin-polarised): 43 s on 16 vCPUs (AMD EPYC).", "Together these used 6.3 vCPU-hours.", "These runs were for 3 cuts of its faces together."]}}